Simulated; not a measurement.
{"formula": "Dy2O3", "space_group": "Ia-3", "property": "Seebeck coefficient against doping and temperature", "of": {"carriers": "electrons"}, "method": {"name": "Boltzmann equation at a constant relaxation time, on r²SCAN's bands with spin–orbit coupling", "program": "VASP 6.6.1 and BoltzTraP2 26.3.1"}, "notes": ["The bands are VASP's, with its own PAW files, since our DFT code can't give spin–orbit coupling with the PAW files that we made to hold 4f in the core. So their gap without the coupling can differ from the ground state's.", "BoltzTraP2 interpolated the bands from 37 k-points that symmetry leaves distinct, and misses further points near the edges by about 2 meV.", "Each mass is that of one parabolic band with as many electrons and the same conductivity or Seebeck coefficient.", "While one sign of carrier conducts, the coefficient depends on how the relaxation time changes with energy, and not on its length. The second set of values has scattering in proportion to the density of states, which in doped crystals missed measurements by more, nearly always falling short, and sometimes had the wrong sign.", "The highest power factor is sought among the dopings of 10¹⁷ to 10²¹ per cm³ that give the coefficient the carriers' own sign, and leave the Fermi level within 0.5 eV of the gap.", "Doping only moves the Fermi level in the static crystal's bands, which is crude at 10²¹ per cm³. Phonon drag and polarons are left out, and whether the crystal can be so doped or so heated isn't calculated.", "The remaining notes are on the crystal's structure and ground state.", "Dy is calculated as trivalent, with its 4f electrons held in the core, so their moment and levels are left out. Its PAW file is pslibrary's, regenerated with an added f projector that was set by agreement with VASP.", "The gap in r²SCAN is usually too narrow, but the 4f levels that are left out, above all Pr's and Tb's, can really lie inside a wide gap, and make the real one narrower still."], "caution": "Some of these results are doubtful; see the notes after them.", "values": {"net_doping_per_cm3": [1e+18, 1e+19, 1e+20, 1e+21], "seebeck_coefficient_microvolt_per_K": {"300 K": [-403, -212, -68, null], "600 K": [-494, -298, -125, null], "900 K": [-548, -352, -168, -41]}, "seebeck_coefficient_with_scattering_by_density_of_states_microvolt_per_K": {"300 K": [-351, -167, -40, null], "600 K": [-441, -247, -82, null], "900 K": [-492, -296, -116, 23]}, "conductivity_over_relaxation_time_1e18_per_ohm_m_s": {"300 K": [0.055, 0.55, 5.1, null], "600 K": [0.052, 0.52, 4.9, null], "900 K": [0.049, 0.48, 4.6, 26]}, "fermi_level_above_the_conduction_band_bottom_eV": {"300 K": [-0.06, 0.01, 0.15, null], "600 K": [-0.17, -0.04, 0.13, null], "900 K": [-0.3, -0.12, 0.1, 0.49]}, "conductivity_mass_in_electron_masses": {"300 K": [0.51, 0.52, 0.56, null], "600 K": [0.54, 0.54, 0.58, null], "900 K": [0.58, 0.58, 0.62, 1.1]}, "seebeck_mass_in_electron_masses": {"300 K": [0.49, 0.49, 0.51, null], "600 K": [0.5, 0.5, 0.51, null], "900 K": [0.51, 0.51, 0.52, 0.46]}, "highest_power_factor_over_relaxation_time_1e10_W_per_m_K2_s": {"300 K": 2.8, "600 K": 7.7, "900 K": 13}, "doping_at_that_power_factor_per_cm3": {"300 K": 3e+19, "600 K": 8e+19, "900 K": 1e+20}, "seebeck_coefficient_at_that_power_factor_microvolt_per_K": {"300 K": -137, "600 K": -137, "900 K": -145}, "gap_of_these_bands_eV": 4.5}, "structure": {"cell": {"a": 10.598}, "sites": [["Dy", "8a", 0, 0, 0], ["Dy", "24d", 0.2825, 0, 0.25], ["O", "48e", 0.0986, 0.141, 0.6295]], "relaxed_in": "r²SCAN", "starting_structure": "a calculated one from the Materials Project"}, "ground_state": {"method": "r²SCAN", "program": "our DFT code", "energy_above_hull_meV_per_atom": 0, "magnetic_order_without_4f_moments": "none"}, "notes_on_the_results": {"notes": ["The bands have a gap of 4.50 eV, against a gap of 4.52 eV without spin–orbit coupling. The 4f electrons of Dy are held in the core. That leaves out their moments, which would scatter the carriers, and their levels, which may lie in the gap and trap them.", "Within 0.3 eV of their bottom, the conduction bands have minima at Γ (one valley).", "A null Seebeck coefficient at one doping is where the Fermi level would lie over 0.5 eV beyond the gap, which wasn't calculated.", "The remaining notes are on the crystal's structure and ground state.", "Only estimates put some other structures of this formula higher, so one may still be lower. They rest partly on a stored DFT result in VASP's r²SCAN+rVV10, shifted by a fit to the scale of our DFT code's r²SCAN, and partly on a structure that a learned potential relaxed, and DFT didn't."], "on_the_method": {"known_error": "In our only tests with gaps over 1 eV in r²SCAN, on three oxides and TiCoSb, whose gaps reach 2.2 eV, it fell short of all 14 measured coefficients, typically by a third."}}, "run_times": {"this_property": ["VASP, r²SCAN single point, 2 runs (40 atoms): 4.7 min (2×2×2 k-mesh, light settings) and 11 min (32 k-points) on 4 vCPUs.", "VASP, r²SCAN single point with band energies (40 atoms, 3×3×3 k-mesh, bands at 38 k-points): 12 min on 16 vCPUs (Intel Xeon).", "VASP, r²SCAN+SOC single point with band energies, 3 runs (40 atoms, 3×3×3 k-mesh): from 34 min (bands at 8 k-points) to 2.4 h (bands at 38 k-points) on 16 vCPUs, summing to 3.9 h.", "BoltzTraP2, band interpolation and Boltzmann transport (40 atoms, 38 bands, 37 irreducible k-points): 7 s on 4 vCPUs (AMD EPYC).", "BoltzTraP2, band interpolation and search for valleys (40 atoms, 38 bands, 37 irreducible k-points): 2 s on 4 vCPUs (AMD EPYC).", "Together these used 67 vCPU-hours."]}}